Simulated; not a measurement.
{"formula": "RuPSe", "space_group": "P2_1/c", "property": "point defect", "of": {"defect": "Cl on Se's site"}, "method": {"name": "DD-RSH-CAM supercell at one k-point, with the atoms held where r²SCAN left them after a search in PBEsol, and corrected for its size", "program": "VASP 6.6.1, with our DFT code for the band gap and the permittivities, our DFT code for the step to the valence-band top, and pydefect 0.10.1 for the correction", "known_error": "Seventeen donors' levels were 0.19 eV from measured ones on average, but the six deeper than 0.1 eV were 0.4 off and the worst 1.7. Any check of this hybrid's levels against measurement, here or in the notes, used r²SCAN's step from the supercell's highest filled level to the valence-band top. None was repeated with the hybrid's own step, which is used here. That step is calculated in our DFT code, and is taken to be the same in VASP."}, "notes": ["Charges from +1 to −1 were calculated, in a supercell of 72 atoms whose images lie 11.2 Å apart. There, at one mean-value k-point, away from Γ, VASP relaxed eleven defect structures with PBEsol, and then, with r²SCAN, the best at each charge that the defect held. A relaxation stops, often at its first step in the second functional, once it is predicted to gain under 4 meV more in the first or 8 meV in the second, and that gain is counted. One that runs out of steps may have up to 50 meV left. The size correction (after Kumagai and Oba) uses a static permittivity of 26 to 27 by axis.", "Only the nearest neighbours are listed, so longer bonds may be left out."], "caution": "The crystal's structure or ground state is in some doubt; see the notes after the results.", "values": {"host_band_gap_eV": 0.63, "stable_charges": [1, 0, -1], "transition_levels": [{"charges": "+1/0", "above_valence_band_eV": 0.13, "below_conduction_band_eV": 0.49}, {"charges": "0/-1", "above_valence_band_eV": 0.44, "below_conduction_band_eV": 0.18}]}, "structure": {"cell": {"a": 5.937, "b": 5.948, "c": 6.016, "beta": 112.01}, "sites": [["Ru", "4e", 0.2355, 0.0098, 0.2102], ["P", "4e", 0.3553, 0.1282, 0.6203], ["Se", "4e", 0.1657, 0.6234, 0.308]], "relaxed_in": "r²SCAN", "starting_structure": "a calculated one from the Materials Project"}, "ground_state": {"method": "r²SCAN", "program": "our DFT code", "energy_above_hull_meV_per_atom": 157, "magnetic_order": "none"}, "notes_on_the_results": {"notes": ["VASP then ran DD-RSH-CAM on three of the defect's structures and on the perfect cell, with the atoms held. Those are the states that were stable in r²SCAN or might become so, and the hybrid hasn't tested any other charge. The valence-band top is the perfect cell's highest level, moved by DD-RSH-CAM's own step from its k-point to the true top, and the gap of 0.6 eV is DD-RSH-CAM's by our DFT code. The step from the perfect cell's highest filled level to the valence-band top is 0.45 eV, by two DD-RSH-CAM runs in our DFT code on r²SCAN's structures: the perfect supercell at its one k-point, and the crystal's own cell on a k-mesh. Having only one k-point shifts that level, usually downwards through the exact exchange, and counting the step from it cancels that error. DD-RSH-CAM's share of exact exchange falls from 100% at short range to 5% at long range, which is the inverse of the crystal's electronic permittivity, and is half way between at 0.3 Å. Where a band edge is made of d levels whose shell isn't full, DD-RSH-CAM's gap can be far too wide: by 1 to 3 eV in the monoxides from MnO to NiO (Liu et al., 2020, J. Phys.: Condens. Matter 32, 015502). In our tests it is 0.7 eV too wide in TiO₂, whose shell is empty, and in LiCoO₂, whose cobalt has no moment, it is 6.5 eV where HSE06 gives 4.2.", "As the Fermi level rises through the gap, the defect's charge goes from +1 to 0, then −1. (+1/0) lies 0.13 eV above the valence-band top and 0.49 eV below the conduction-band bottom. (0/−1) lies 0.44 eV above the valence-band top and 0.18 eV below the conduction-band bottom.", "Counting from the valence-band top, the study from r²SCAN's energies, in HSE06's gap of 0.8 eV, has (+1/0) at 0.45 eV; (0/−1) at 0.71 eV. That puts (+1/0) 0.36 eV and (0/−1) 0.11 eV below HSE06's conduction-band bottom.", "At a charge of +1, it has 3 Ru at 2.38 to 2.42 Å and 1 P at 2.64 Å, where Se had 1 P at 2.40 Å and 3 Ru at 2.44 Å. At a charge of 0, with one unpaired electron and 66% of the atoms' spin on two Ru, it has 3 Ru at 2.44 to 2.48 Å and 1 P at 2.60 Å, where Se had 1 P at 2.40 Å and 3 Ru at 2.44 Å. At a charge of −1, it has 3 Ru at 2.45 to 2.54 Å and 1 P at 2.58 Å, where Se had 1 P at 2.40 Å and 3 Ru at 2.44 Å.", "The remaining notes are on the crystal's structure and ground state.", "The crystal lies 157 meV per atom above another structure of this formula, one from our own calculations in space group P2_1/c too but with its atoms arranged differently.", "In r²SCAN, a gap as narrow as this crystal's is often half the real one, or less."]}, "run_times": {"this_property": ["Our DFT code, r²SCAN DFPT permittivity and Born charges with their ground state (12 atoms, 120 k-points, further k-points of its own for the field's response): 99 s on 16 vCPUs (AMD EPYC).", "Our DFT code, RPA@r²SCAN dielectric matrix at one q-point with its ground state (12 atoms, 4 k-points, 822 empty bands, 150 eV screening cutoff): 18 s on 16 vCPUs (AMD EPYC).", "Our DFT code, DD-RSH-CAM single point, 2 runs (12 atoms, 80 k-points): 89 s to 1.7 min each on 16 vCPUs (AMD EPYC).", "Our DFT code, DD-RSH-CAM's screened stand-in single point with band energies (12 atoms, 80 k-points, bands at 3 k-points): 2.4 min on 16 vCPUs (AMD EPYC).", "Our DFT code, r²SCAN single point (12 atoms, 48 k-points): 6 s on 4 vCPUs (Intel Xeon 6975P-C).", "Our DFT code, HSE06 single point with band energies (12 atoms, 80 k-points, bands at 3 k-points): 2.1 min on 16 vCPUs (AMD EPYC).", "Our DFT code, HSE06 single point (12 atoms, 80 k-points): 64 s on 16 vCPUs (AMD EPYC).", "Our DFT code, r²SCAN single point with band energies (12 atoms, 96 k-points, bands at 4 k-points): 13 s on 4 vCPUs (AMD EPYC).", "Our DFT code, r²SCAN DFPT Γ-point phonons, permittivity and Born charges with their ground state (12 atoms, 120 k-points, further k-points of its own for the field's response): 1.9 min on 16 vCPUs (AMD EPYC).", "pydefect, finite-size charge corrections, 12 runs: 2 to 3 s each on 4 vCPUs, summing to 27 s.", "Our DFT code, DD-RSH-CAM single point of the perfect supercell for the step to the valence-band top (72 atoms, 1 k-point): 88 s on 16 vCPUs (Intel Xeon).", "Our DFT code, DD-RSH-CAM single point with band edges for the step to the valence-band top (12 atoms, 125 k-points): 81 s on 16 vCPUs (Intel Xeon).", "Its runs, timed or not, include those on the perfect crystal, and the semilocal search for the defect's structures."]}}